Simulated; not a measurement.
{"formula": "Sc3HfIr2", "space_group": "Pmc2_1", "property": "Mössbauer parameters", "of": {"nucleus": "193Ir"}, "method": {"name": "r²SCAN", "program": "dft", "known_error": "These runs use's own PAW data, which differ from the ground state's."}, "notes": ["Spin–orbit coupling is left out, which can move the gradients at and beside Hf and Ir. In our tests it moved some heavy elements' by next to nothing, and Bi's in Bi₂Se₃ by over half."], "values": {"sites": {"Ir1": {"isomer_shift_mm_per_s": 2.55, "quadrupole_splitting_mm_per_s": -3.32, "Vzz_1e21_V_per_m2": -20.1, "asymmetry": 0.67, "Vzz_axis": "along a"}, "Ir2": {"isomer_shift_mm_per_s": 2.74, "quadrupole_splitting_mm_per_s": 1.52, "Vzz_1e21_V_per_m2": 8.95, "asymmetry": 0.8, "Vzz_axis": "at 43° to its shortest bond (to Hf)"}}, "mean_isomer_shift_mm_per_s": 2.64}, "structure": {"cell": {"a": 4.368, "b": 8.248, "c": 6.596}, "sites": [["Sc", "2a", 0, 0.0869, 0], ["Sc", "2a", 0, 0.3248, 0.3668], ["Sc", "2b", 0.5, 0.1727, 0.6565], ["Hf", "2b", 0.5, 0.4194, 0.0199], ["Ir", "2a", 0, 0.3544, 0.7746], ["Ir", "2b", 0.5, 0.1581, 0.247]], "relaxed_in": "r²SCAN", "starting_structure": "a calculated one from the Alexandria database"}, "ground_state": {"method": "r²SCAN", "program": "dft", "energy_above_hull_meV_per_atom": 51, "magnetic_order": "none"}, "notes_on_the_results": {"notes": ["The parameters are for atoms at rest. Velocities are for the γ ray of 73 keV. The splitting has the sign of eQVzz, for the ground level's tabulated quadrupole moment Q of +751 mb (Stone, IAEA, INDC(NDS)-0833, 2021). A site's number counts its element's sites in the structure's order.", "By Löwdin's projections in the DFT code, Ir1's d orbitals hold 8.12 electrons, and dxy + dx²−y² − (dxz + dyz)/2 − dz² is +0.07, with z along the axis of Vzz; Ir2's d orbitals hold 8.15 electrons, and dxy + dx²−y² − (dxz + dyz)/2 − dz² is −0.01, with z along the axis of Vzz. These counts move charge from anions to cations, so they compare only between sites with like neighbours, and to about 0.03 electron. A positive imbalance makes Vzz more positive, but uneven p orbitals, which aren't counted, often outweigh it.", "The isomer shift is against Ir metal, from the density at the nucleus by a straight line that is fitted to the measured shifts of 7 sites. So few sites make the known error itself unsure, and five of them are complex ions, which we calculated in salts of our own choice."]}, "run_times": {"this_property": ["r²SCAN single point with electric field gradients (12 atoms, 792 k-points): 5.2 min on 4 vCPUs (Intel Xeon).", "r²SCAN single point with electric field gradients on a coarser k-mesh as a check (12 atoms, 400 k-points): 40 s on 4 vCPUs (Intel Xeon).", "r²SCAN single point (12 atoms, 400 k-points): 26 s on 16 vCPUs (AMD EPYC).", "Together these used 30 vCPU-minutes."]}}